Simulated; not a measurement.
{"formula": "BaSrSn4", "space_group": "F-43m", "property": "plasma frequency and Fermi velocity", "method": {"name": "r²SCAN", "program": "The DFT code and BoltzTraP2 26.3.1", "known_error": "In our tests on 28 metals, its plasma frequencies missed the measured ones by 13% in the median and were mostly too high, most of all in the magnets Fe and FeSn, at 1.7 and 2.6 times the measured."}, "notes": ["BoltzTraP2 interpolated the bands from 12341 irreducible k-points. The sums over the Fermi surface are at 300 K, without spin–orbit coupling. The plasma frequency is Drude's, unscreened. All electrons are taken to have one mean free path λ, which isn't calculated. Correlations that make electrons heavier are left out."], "caution": "Some of these results are doubtful; see the notes after them.", "values": {"plasma_frequency_eV": 1.14, "rms_fermi_velocity_1e5_m_per_s": 5.47, "resistivity_times_mean_free_path_1e-16_ohm_m2": 219}, "structure": {"cell": {"a": 9.141}, "sites": [["Ba", "4a", 0, 0, 0], ["Sr", "4c", 0.25, 0.25, 0.25], ["Sn", "16e", 0.6306, 0.6306, 0.6306]], "relaxed_in": "r²SCAN", "starting_structure": "a calculated one from the Alexandria database"}, "ground_state": {"method": "r²SCAN", "program": "dft", "energy_above_hull_meV_per_atom": 134, "magnetic_order": "none"}, "notes_on_the_results": {"notes": ["On their own k-mesh, these sums have 0.052 states per eV and atom at the Fermi level.", "In this method it has few carriers, whose number rests on a slight overlap of the bands, so these figures are only rough.", "The remaining notes are on the crystal's structure and ground state.", "Another structure of this formula, one built by analogy with a form of BaSrSb₄, in space group P2/m, lies 129 meV per atom below the crystal."]}, "run_times": {"this_property": ["r²SCAN single point with band energies, 3 runs (6 atoms, 6×6×6 k-mesh): from 13 s (bands at 20 k-points) to 19 s (bands at 104 k-points) on 4 vCPUs (AMD EPYC), summing to 49 s.", "r²SCAN single point with band energies, 16 runs (6 atoms, 6×6×6 k-mesh): from 9 s (bands at 256 k-points) to 66 s (bands at 3,085 k-points) on 16 vCPUs (AMD EPYC), summing to 7.7 min.", "BoltzTraP2, band interpolation and Boltzmann transport, 6 runs (6 atoms): from 5 s (3 bands, 20 irreducible k-points) to 48 s (5 bands, 1,661 irreducible k-points) on 4 vCPUs (AMD EPYC), summing to 99 s.", "BoltzTraP2, band interpolation and Boltzmann transport, 2 runs (6 atoms, 5 bands): 3.6 min (4,495 irreducible k-points) and 27 min (12,341 irreducible k-points) on 32 vCPUs (AMD EPYC).", "Together these used 19 vCPU-hours."]}}